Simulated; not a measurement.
{"material": "La₀.₅Y₀.₅Al₀.₅Ga₀.₅O₃/NaTaO₃ on NaTaO₃(001)", "family": "junctions of perovskite oxides", "design": {"substrate": "NaTaO3", "face": "001", "first": "La0.5Y0.5Al0.5Ga0.5O3", "second": "NaTaO3"}, "junction": "La₀.₅Y₀.₅Al₀.₅Ga₀.₅O₃/NaTaO₃ on NaTaO₃(001)", "structure": "perovskite", "substrate": "NaTaO₃", "face": "(001)", "method": {"program": "dft", "version": "0.2.0 for most permittivities and relaxations of superlattices", "settings": "PAW at 520 eV. Each layer is relaxed in r²SCAN as a strained bulk crystal. Its band edges are those of a dielectric-dependent hybrid, which is PBE0 with its share of exact exchange set once to the inverse of the layer's electronic permittivity in r²SCAN. r²SCAN adds the shifts from a finer k-mesh and from spin–orbit coupling. The potentials at the atoms of an r²SCAN superlattice line up the two layers, whose middles are held while the interfaces relax, and the barriers are the mean of its two interfaces'."}, "check_against_measurements": {"summary": "The barrier for holes was compared with five measured junctions (Schafranek et al., 2011; Treske et al., 2015; Baniecki et al., 2017; Kim et al., 2019; Hoffmann et al., 2026), which are too few for a verdict. Two of the five are photoemission values that their authors think 0.3 and 0.4 eV too small, and two more junctions were left out since laboratories disagree. Its mean error was 0.58 eV in a value, more than the measured values' mean size of 0.34 eV, and 0.43 eV in a change between two junctions, which beats predicting no change (0.73 eV) only through one of the five. Two barriers calculated as 1.1 eV were measured as 0.16 and 0.30 eV, and one calculated as −0.54 eV as 0.15 eV. HSE06, which hadn't been chosen beforehand, did better on the same five, with 0.37 eV in a value and 0.16 eV in a change. The barrier for electrons did worse than predicting no change, with a mean error of 1.2 eV on six junctions, whose values were derived from valence offsets and gaps, or from tunnelling fits that their authors call underestimates (Kim et al., 2017 and 2019; Cho et al., 2021). Alloys and the gaps are unchecked.", "properties": {"barrier for holes": {"bar": "missed, with too few cases, an error in a change of 0.43 eV, against a bar of 0.35 and 0.73 for predicting no change, and an error in a value of 0.58 eV, against a bar of 0.17", "least_change_taken_as_resolved": "0.75 eV"}}, "failed": {"barrier for electrons": "an error in a change of 0.83 eV, against a bar of 0.13 and 0.27 for predicting no change"}}, "warnings": "An alloy is one small ordered cell, the interfaces are undoped, and the atoms don't vibrate. Whether a layer could be grown, or would relax its strain, separate or take another structure, is untested. Each bulk layer keeps a centre of inversion, so a ferroelectric is calculated unpolarised. The superlattice's free planes can polarise. In five junctions with a titanate, barring their moves in the plane changed the r²SCAN line-up by up to 0.05 eV. Relaxed in the DFT code's r²SCAN, eleven alloys' lattice constants lay from 0.1% below to 0.8% above the interpolated ones, so an alloy's strains can be out by that much. Two B cations in equal amounts are in rock-salt order, whose gap may be far from a random alloy's. The layers share an AO plane at one interface and a BO₂ plane at the other, and the barriers are the mean of the two. Those planes leave no charge even where the cations' valences differ, so any electron gas is left out.", "definitions": "The barrier for electrons is the second layer's conduction edge less the first's, and that for holes is the first's valence edge less the second's. Of the four methods, the last is the result, and the only one that the check against measurements speaks of. The substrate only sets the lattice in the plane. Strain is positive under tension, against a lattice that in an alloy is interpolated linearly between calculated ones.", "barriers_from_the_first_layer_into_the_second_eV": {"r²SCAN": {"electrons": -2.484, "holes": 0.359}, "HSE06": {"electrons": -2.45, "holes": 0.254}, "dielectric-dependent hybrid": {"electrons": -2.518, "holes": 0.108}, "that hybrid with spin–orbit coupling": {"electrons": -2.632, "holes": 0.117}}, "calculated_alignment": "staggered (type II)", "layers": [{"material": "La₀.₅Y₀.₅Al₀.₅Ga₀.₅O₃", "is_an_ordered_model_of_an_alloy": true, "strains_along_the_cell_vectors_in_the_plane_percent": [2.2, 2.2], "principal_strains_in_the_plane_percent": [2.2, 2.2], "strain_along_the_growth_percent": -1.59, "mean_bonds_A": {"Al–O": 1.93, "Ga–O": 2.001}, "mean_B_O_B_angles_degrees": {"in the plane": 155.8, "across the plane": 152.4}, "electronic_permittivity_r2scan": 4.24, "share_of_exact_exchange": 0.236, "orbitals_of_the_edges_r2scan": {"valence": {"O 2p": 0.935, "La 5p": 0.015, "La 5d": 0.034, "La 4f": 0.005}, "conduction": {"O 2s": 0.042, "O 2p": 0.095, "Ga 4s": 0.009, "La 6s": 0.007, "La 5d": 0.443, "La 4f": 0.127, "Y 4d": 0.266}}, "gap_eV": {"r²SCAN": 5.325, "HSE06": 6.377, "dielectric-dependent hybrid": 6.996, "that hybrid with spin–orbit coupling": 6.995}, "structure_before_relaxing_A": {"symbols": ["O", "O", "O", "O", "O", "O", "O", "O", "O", "O", "O", "O", "Al", "Ga", "Ga", "Al", "La", "Y", "La", "Y"], "cell": [[5.49, 0.0, 0.0], [0.0, 5.49, 0.0], [0.0, 0.0, 7.497615]], "positions": [[1.23525, 1.50975, -0.187469], [3.98025, 1.23525, 0.187469], [1.50975, 4.25475, -0.187469], [4.25475, 3.98025, 0.187469], [0.274458, 0.0, 1.874404], [2.470542, 2.745, 1.874404], [1.23525, 1.50975, 3.936277], [3.98025, 1.23525, 3.561339], [1.50975, 4.25475, 3.936277], [4.25475, 3.98025, 3.561339], [-0.274458, 0.0, 5.623211], [3.019458, 2.745, 5.623211], [0.0, 0.0, 0.0], [2.745, 2.745, 0.0], [0.0, 0.0, 3.748808], [2.745, 2.745, 3.748808], [2.745, 0.0, 1.874404], [0.0, 2.745, 1.874404], [2.745, 0.0, 5.623211], [0.0, 2.745, 5.623211]]}, "structure_after_relaxing_A": {"symbols": ["O", "O", "O", "O", "O", "O", "O", "O", "O", "O", "O", "O", "Al", "Ga", "Ga", "Al", "La", "Y", "La", "Y"], "cell": [[5.49, 0.0, 0.0], [0.0, 5.49, 0.0], [0.009234, -0.018981, 7.474882]], "positions": [[1.125991, 1.561841, 7.13418], [3.981943, 1.175494, 0.278223], [1.51729, 4.295526, 7.196659], [4.373242, 3.909178, 0.340702], [0.382199, 0.181896, 1.836122], [2.25259, 2.765069, 1.899866], [1.190272, 1.606732, 4.080855], [3.933407, 1.230119, 3.446182], [1.565827, 4.2409, 4.0287], [4.308962, 3.864287, 3.394027], [5.117035, -0.200877, 5.63876], [3.246643, 2.70595, 5.575016], [-0.0, 0.0, 0.0], [2.745, 2.745, 0.0], [0.004617, -0.00949, 3.737441], [2.749617, 2.73551, 3.737441], [2.778969, -0.187161, 1.869155], [-0.042373, 2.487007, 1.864774], [2.720264, 0.16818, 5.605727], [0.051606, 2.984013, 5.610108]]}}, {"material": "NaTaO₃", "is_an_ordered_model_of_an_alloy": false, "strains_along_the_cell_vectors_in_the_plane_percent": [0.0, 0.0], "principal_strains_in_the_plane_percent": [0.0, 0.0], "strain_along_the_growth_percent": 0.16, "mean_bonds_A": {"Ta–O": 1.981}, "mean_B_O_B_angles_degrees": {"in the plane": 156.8, "across the plane": 158.1}, "electronic_permittivity_r2scan": 4.75, "share_of_exact_exchange": 0.211, "orbitals_of_the_edges_r2scan": {"valence": {"O 2p": 0.992, "Ta 5d": 0.005}, "conduction": {"O 2p": 0.016, "Ta 5d": 0.984}}, "gap_eV": {"r²SCAN": 3.199, "HSE06": 4.18, "dielectric-dependent hybrid": 4.585, "that hybrid with spin–orbit coupling": 4.481}, "structure_before_relaxing_A": {"symbols": ["O", "O", "O", "O", "O", "O", "O", "O", "O", "O", "O", "O", "Ta", "Ta", "Ta", "Ta", "Na", "Na", "Na", "Na"], "cell": [[5.49, 0.0, 0.0], [0.0, 5.49, 0.0], [0.0, 0.0, 7.765]], "positions": [[1.23525, 1.50975, -0.194101], [3.98025, 1.23525, 0.194101], [1.50975, 4.25475, -0.194101], [4.25475, 3.98025, 0.194101], [0.274534, 0.0, 1.94125], [2.470466, 2.745, 1.94125], [1.23525, 1.50975, 4.076601], [3.98025, 1.23525, 3.688399], [1.50975, 4.25475, 4.076601], [4.25475, 3.98025, 3.688399], [-0.274534, 0.0, 5.82375], [3.019534, 2.745, 5.82375], [0.0, 0.0, 0.0], [2.745, 2.745, 0.0], [0.0, 0.0, 3.8825], [2.745, 2.745, 3.8825], [2.745, 0.0, 1.94125], [0.0, 2.745, 1.94125], [2.745, 0.0, 5.82375], [0.0, 2.745, 5.82375]]}, "structure_after_relaxing_A": {"symbols": ["O", "O", "O", "O", "O", "O", "O", "O", "O", "O", "O", "O", "Ta", "Ta", "Ta", "Ta", "Na", "Na", "Na", "Na"], "cell": [[5.49, 0.0, 0.0], [0.0, 5.49, 0.0], [0.0, 0.0, 7.777062]], "positions": [[1.161782, 1.581372, 7.510823], [3.906782, 1.163628, 0.266239], [1.583218, 4.326372, 7.510823], [4.328218, 3.908628, 0.266239], [0.368506, 0.07381, 1.944266], [2.376494, 2.81881, 1.944266], [1.161782, 1.581372, 4.15477], [3.906782, 1.163628, 3.622292], [1.583218, 4.326372, 4.15477], [4.328218, 3.908628, 3.622292], [5.121494, -0.07381, 5.832797], [3.113506, 2.67119, 5.832797], [0.0, 0.0, 0.0], [2.745, 2.745, 0.0], [0.0, 0.0, 3.888531], [2.745, 2.745, 3.888531], [2.760424, -0.127919, 1.944266], [-0.015424, 2.617081, 1.944266], [2.729576, 0.127919, 5.832797], [0.015424, 2.872919, 5.832797]]}}], "superlattice": {"thicknesses_A": {"La₀.₅Y₀.₅Al₀.₅Ga₀.₅O₃": 20.6, "NaTaO₃": 25.3}, "atoms_held": [1, 3, 6, 8, 11, 14, 17, 20, 23, 26, 29, 31, 34, 36, 39, 42, 45, 48, 51, 53, 56, 59, 63, 66, 70, 73, 76, 79, 82, 85, 89, 92, 95, 98, 102, 105, 108, 111, 115, 118], "structure_before_relaxing_A": {"symbols": ["O", "O", "O", "O", "O", "O", "O", "O", "O", "O", "O", "O", "O", "O", "O", "O", "O", "O", "O", "O", "O", "O", "O", "O", "O", "O", "O", "O", "O", "O", "O", "O", "O", "Al", "Al", "Al", "Ga", "Ga", "Ga", "Ga", "Ga", "Al", "Al", "Al", "La", "La", "La", "Y", "Y", "Y", "La", "La", "Y", "Y", "Y", "O", "O", "O", "O", "O", "O", "O", "O", "O", "O", "O", "O", "O", "O", "O", "O", "O", "O", "O", "O", "O", "O", "O", "O", "O", "O", "O", "O", "O", "O", "O", "O", "O", "O", "O", "O", "O", "O", "O", "Ta", "Ta", "Ta", "Ta", "Ta", "Ta", "Ta", "Ta", "Ta", "Ta", "Ta", "Ta", "Ta", "Na", "Na", "Na", "Na", "Na", "Na", "Na", "Na", "Na", "Na", "Na", "Na", "Na"], "cell": [[5.49, 0.0, 0.0], [0.0, 5.49, 0.0], [0.025394, -0.052198, 45.831377]], "positions": [[1.142151, 1.528624, 45.490675], [1.125991, 1.561841, 7.13418], [1.135225, 1.54286, 14.609062], [3.991177, 1.156513, 7.753105], [4.000411, 1.137532, 15.227987], [1.53345, 4.262309, 45.553154], [1.51729, 4.295526, 7.196659], [1.526524, 4.276545, 14.671541], [4.382476, 3.890197, 7.815584], [4.39171, 3.871216, 15.290466], [0.382199, 0.181896, 1.836122], [0.391433, 0.162915, 9.311004], [0.400667, 0.143934, 16.785886], [2.25259, 2.765069, 1.899866], [2.261824, 2.746088, 9.374748], [2.271058, 2.727107, 16.84963], [1.190272, 1.606732, 4.080855], [1.199506, 1.587751, 11.555737], [1.20874, 1.56877, 19.030619], [3.933407, 1.230119, 3.446182], [3.942641, 1.211138, 10.921064], [3.951875, 1.192157, 18.395946], [1.565827, 4.2409, 4.0287], [1.575061, 4.221919, 11.503582], [1.584295, 4.202938, 18.978464], [4.308962, 3.864287, 3.394027], [4.318196, 3.845306, 10.868909], [4.32743, 3.826325, 18.343791], [5.117035, 5.289123, 5.63876], [5.126269, 5.270142, 13.113642], [3.246643, 2.70595, 5.575016], [3.255877, 2.686969, 13.049898], [3.265111, 2.667988, 20.52478], [0.0, -0.0, -0.0], [0.009234, 5.471019, 7.474882], [0.018468, 5.452038, 14.949764], [2.754234, 2.726019, 7.474882], [2.763468, 2.707038, 14.949764], [0.004617, 5.48051, 3.737441], [0.013851, 5.461529, 11.212323], [0.023085, 5.442548, 18.687205], [2.749617, 2.73551, 3.737441], [2.758851, 2.716529, 11.212323], [2.768085, 2.697548, 18.687205], [2.778969, 5.302839, 1.869155], [2.788203, 5.283858, 9.344037], [2.797437, 5.264877, 16.818919], [5.447627, 2.487007, 1.864774], [5.456861, 2.468026, 9.339656], [5.466095, 2.449045, 16.814538], [2.720264, 0.16818, 5.605727], [2.729498, 0.149199, 13.080609], [0.051606, 2.984013, 5.610108], [0.06084, 2.965032, 13.08499], [0.070074, 2.946051, 20.559872], [1.187176, 1.529174, 22.233952], [1.187176, 1.529174, 30.011014], [1.187176, 1.529174, 37.788076], [3.932176, 1.11143, 22.76643], [3.932176, 1.11143, 30.543492], [3.932176, 1.11143, 38.320554], [3.906782, 1.163628, 0.266239], [1.608611, 4.274174, 22.233952], [1.608611, 4.274174, 30.011014], [1.608611, 4.274174, 37.788076], [4.353611, 3.85643, 22.76643], [4.353611, 3.85643, 30.543492], [4.353611, 3.85643, 38.320554], [4.328218, 3.908628, 0.266239], [0.3939, 0.021612, 24.444457], [0.3939, 0.021612, 32.221519], [0.3939, 0.021612, 39.998581], [2.401888, 2.766612, 24.444457], [2.401888, 2.766612, 32.221519], [2.401888, 2.766612, 39.998581], [1.187176, 1.529174, 26.654961], [1.187176, 1.529174, 34.432023], [1.187176, 1.529174, 42.209085], [3.932176, 1.11143, 26.122483], [3.932176, 1.11143, 33.899545], [3.932176, 1.11143, 41.676607], [1.608611, 4.274174, 26.654961], [1.608611, 4.274174, 34.432023], [1.608611, 4.274174, 42.209085], [4.353611, 3.85643, 26.122483], [4.353611, 3.85643, 33.899545], [4.353611, 3.85643, 41.676607], [5.146888, 5.363992, 20.555926], [5.146888, 5.363992, 28.332988], [5.146888, 5.363992, 36.11005], [5.146888, 5.363992, 43.887112], [3.138899, 2.618992, 28.332988], [3.1389, 2.618992, 36.11005], [3.1389, 2.618992, 43.887112], [0.025394, 5.437802, 22.500191], [0.025394, 5.437802, 30.277253], [0.025394, 5.437802, 38.054315], [2.770394, 2.692802, 22.500191], [2.770394, 2.692802, 30.277253], [2.770393, 2.692802, 38.054315], [2.745, 2.745, -0.0], [0.025394, 5.437802, 26.388722], [0.025394, 5.437802, 34.165784], [0.025394, 5.437802, 41.942846], [2.770394, 2.692802, 26.388722], [2.770394, 2.692802, 34.165784], [2.770394, 2.692802, 41.942846], [2.785818, 5.309883, 24.444457], [2.785818, 5.309883, 32.221519], [2.785818, 5.309883, 39.998581], [5.49997, 2.564883, 24.444457], [5.49997, 2.564883, 32.221519], [5.49997, 2.564883, 39.998581], [2.754969, 0.075721, 20.555926], [2.754969, 0.075721, 28.332988], [2.754969, 0.075721, 36.11005], [2.754969, 0.075721, 43.887112], [0.040818, 2.820721, 28.332988], [0.040818, 2.820721, 36.11005], [0.040818, 2.820721, 43.887112]]}, "structure_after_relaxing_A": {"symbols": ["O", "O", "O", "O", "O", "O", "O", "O", "O", "O", "O", "O", "O", "O", "O", "O", "O", "O", "O", "O", "O", "O", "O", "O", "O", "O", "O", "O", "O", "O", "O", "O", "O", "Al", "Al", "Al", "Ga", "Ga", "Ga", "Ga", "Ga", "Al", "Al", "Al", "La", "La", "La", "Y", "Y", "Y", "La", "La", "Y", "Y", "Y", "O", "O", "O", "O", "O", "O", "O", "O", "O", "O", "O", "O", "O", "O", "O", "O", "O", "O", "O", "O", "O", "O", "O", "O", "O", "O", "O", "O", "O", "O", "O", "O", "O", "O", "O", "O", "O", "O", "O", "Ta", "Ta", "Ta", "Ta", "Ta", "Ta", "Ta", "Ta", "Ta", "Ta", "Ta", "Ta", "Ta", "Na", "Na", "Na", "Na", "Na", "Na", "Na", "Na", "Na", "Na", "Na", "Na", "Na"], "cell": [[5.49, 0.0, 0.0], [0.0, 5.49, 0.0], [0.025394, -0.052198, 45.831377]], "positions": [[1.265412, 1.43581, 45.609081], [1.125991, 1.561841, 7.13418], [1.122943, 1.551659, 14.609213], [3.991177, 1.156513, 7.753105], [3.990024, 1.122771, 15.236467], [1.566769, 4.239402, 45.609375], [1.51729, 4.295526, 7.196659], [1.529861, 4.276324, 14.665159], [4.382476, 3.890197, 7.815584], [4.393757, 3.867192, 15.290598], [0.369752, 0.15843, 1.83469], [0.391433, 0.162915, 9.311004], [0.414128, 0.126023, 16.779283], [2.283936, 2.76022, 1.911906], [2.261824, 2.746088, 9.374748], [2.287543, 2.73159, 16.850786], [1.186562, 1.616606, 4.068908], [1.199506, 1.587751, 11.555737], [1.207273, 1.565217, 18.979329], [3.938501, 1.245229, 3.446201], [3.942641, 1.211138, 10.921064], [4.020172, 1.24382, 18.387643], [1.571431, 4.248073, 4.022776], [1.575061, 4.221919, 11.503582], [1.555377, 4.167831, 19.009233], [4.304763, 3.868228, 3.401134], [4.318196, 3.845306, 10.868909], [4.351899, 3.808644, 18.385478], [5.11815, 5.290881, 5.635589], [5.126269, 5.270142, 13.113642], [3.244115, 2.708401, 5.578428], [3.255877, 2.686969, 13.049898], [3.224864, 2.617621, 20.577948], [0.011791, -0.030286, -0.073357], [0.009234, 5.471019, 7.474882], [0.019528, 5.44222, 14.954039], [2.754234, 2.726019, 7.474882], [2.765801, 2.712006, 14.956667], [0.001595, 5.47184, 3.731952], [0.013851, 5.461529, 11.212323], [0.056817, 5.46728, 18.687354], [2.752158, 2.754446, 3.754252], [2.758851, 2.716529, 11.212323], [2.755729, 2.662601, 18.691984], [2.765557, 5.359029, 1.852763], [2.788203, 5.283858, 9.344037], [2.812552, 5.267749, 16.8944], [5.438212, 2.483005, 1.899339], [5.456861, 2.468026, 9.339656], [5.473929, 2.437205, 16.779973], [2.719121, 0.171261, 5.609188], [2.729498, 0.149199, 13.080609], [0.049705, 2.984738, 5.623537], [0.06084, 2.965032, 13.08499], [0.051705, 2.945013, 20.283128], [1.07198, 1.597793, 22.109142], [1.187176, 1.529174, 30.011014], [1.183555, 1.526198, 37.784491], [3.843746, 1.049596, 22.785081], [3.932176, 1.11143, 30.543492], [3.920853, 1.111934, 38.320788], [4.062167, 1.275327, 0.314896], [1.552858, 4.237739, 22.178045], [1.608611, 4.274174, 30.011014], [1.603554, 4.268799, 37.790048], [4.370078, 3.799179, 22.757192], [4.353611, 3.85643, 30.543492], [4.340148, 3.850722, 38.325396], [4.300501, 3.963478, 0.370371], [0.40278, 0.046942, 24.422045], [0.3939, 0.021612, 32.221519], [0.37357, 0.020637, 40.011435], [2.38434, 2.764862, 24.426356], [2.401888, 2.766612, 32.221519], [2.375375, 2.753537, 39.987959], [1.179565, 1.541195, 26.642224], [1.187176, 1.529174, 34.432023], [1.187761, 1.514525, 42.226509], [3.93434, 1.126405, 26.111163], [3.932176, 1.11143, 33.899545], [3.919057, 1.103816, 41.690784], [1.606591, 4.287134, 26.632715], [1.608611, 4.274174, 34.432023], [1.592668, 4.249913, 42.20967], [4.341659, 3.875573, 26.097198], [4.353611, 3.85643, 33.899545], [4.329926, 3.852685, 41.676223], [5.087598, 5.273037, 20.600636], [5.149934, 5.36596, 28.320832], [5.146888, 5.363992, 36.11005], [5.161198, 5.349119, 43.932609], [3.131094, 2.62737, 28.320933], [3.1389, 2.618992, 36.11005], [3.167627, 2.624169, 43.859668], [-0.009085, 5.481854, 22.479325], [0.025394, 5.437802, 30.277253], [0.02272, 5.434732, 38.099696], [2.789469, 2.707969, 22.466914], [2.770394, 2.692802, 30.277253], [2.763932, 2.68938, 38.02805], [2.708203, 2.73328, -0.132456], [0.021427, 5.438592, 26.380603], [0.025394, 5.437802, 34.165784], [-0.004058, 5.421929, 42.045136], [2.761882, 2.69033, 26.373319], [2.770394, 2.692802, 34.165784], [2.746325, 2.681498, 41.87656], [2.767725, 5.297125, 24.489381], [2.785818, 5.309883, 32.221519], [2.771429, 5.312317, 40.000391], [5.509551, 2.581913, 24.470177], [5.49997, 2.564883, 32.221519], [5.480555, 2.548155, 40.006118], [2.734134, 0.116194, 20.422007], [2.753378, 0.072768, 28.336503], [2.754969, 0.075721, 36.11005], [2.73243, 0.040718, 43.851766], [0.036212, 2.818633, 28.339336], [0.040818, 2.820721, 36.11005], [0.03317, 2.793975, 43.908642]]}}, "run_times": ["r²SCAN relaxation of a strained layer in the DFT code, 4 runs (20 atoms): 43 to 102 s each on 16 vCPUs (AMD EPYC, Intel Xeon).", "r²SCAN bands and permittivity of a strained layer in the DFT code, 2 runs (20 atoms): 55 to 100 s each on 16 vCPUs (AMD EPYC).", "r²SCAN, HSE06, dielectric-dependent hybrid and spin–orbit levels of a strained layer in the DFT code, 2 runs (20 atoms): 72 to 176 s each on 16 vCPUs (AMD EPYC, Intel Xeon).", "r²SCAN relaxation of the superlattice (120 atoms): 202 s on 16 vCPUs (AMD EPYC)."]}